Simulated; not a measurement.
{"formula": "MgZn3O4", "space_group": "Cm", "property": "Seebeck coefficient against doping and temperature", "of": {"carriers": "electrons"}, "method": {"name": "Boltzmann equation at a constant relaxation time, on HSE06's bands with spin–orbit coupling, as our own script fitted them to its levels and r²SCAN's", "program": "The DFT code and BoltzTraP2 26.3.1"}, "notes": ["BoltzTraP2 interpolated the bands from 233 k-points that symmetry leaves distinct, and misses further points near the edges by about 1 meV.", "Each mass is that of one parabolic band with as many electrons and the same conductivity or Seebeck coefficient.", "The values without an axis are for grains of all orientations side by side. In so low a symmetry the axes are the conductivity's principal ones, which are found anew at each doping and temperature.", "While one sign of carrier conducts, the coefficient depends on how the relaxation time changes with energy, and not on its length. The second set of values has scattering in proportion to the density of states, which in doped crystals missed measurements by more, nearly always falling short, and sometimes had the wrong sign.", "The highest power factor is sought among the dopings of 10¹⁷ to 10²¹ per cm³ that give the coefficient the carriers' own sign, and leave the Fermi level within 0.5 eV of the gap.", "Doping only moves the Fermi level in the static crystal's bands, which is crude at 10²¹ per cm³. Phonon drag and polarons are left out, and whether the crystal can be so doped or so heated isn't calculated.", "The remaining notes are on the crystal's structure and ground state.", "The gap of an oxide of Zn, Cd, In or tetravalent Sn in r²SCAN is often half the real one."], "caution": "Some of these results are doubtful; see the notes after them.", "values": {"net_doping_per_cm3": [1e+18, 1e+19, 1e+20, 1e+21], "seebeck_coefficient_microvolt_per_K": {"300 K": [-332, -150, -41, null], "600 K": [-422, -230, -80, null], "900 K": [-476, -281, -113, null]}, "seebeck_coefficient_with_scattering_by_density_of_states_microvolt_per_K": {"300 K": [-283, -112, -23, null], "600 K": [-372, -184, -48, null], "900 K": [-424, -231, -73, null]}, "seebeck_coefficient_by_axis_microvolt_per_K": {"best conducting": {"300 K": [-332, -150, -41, null], "600 K": [-422, -230, -80, null], "900 K": [-476, -281, -113, null]}, "second": {"300 K": [-332, -150, -41, null], "600 K": [-422, -230, -80, null], "900 K": [-476, -281, -113, null]}, "third": {"300 K": [-332, -150, -41, null], "600 K": [-422, -230, -80, null], "900 K": [-476, -281, -113, null]}}, "conductivity_over_relaxation_time_1e18_per_ohm_m_s": {"300 K": [0.097, 0.96, 8.7, null], "600 K": [0.094, 0.93, 8.6, null], "900 K": [0.091, 0.9, 8.4, null]}, "conductivity_over_relaxation_time_by_axis_1e18_per_ohm_m_s": {"best conducting": {"300 K": [0.098, 0.97, 8.8, null], "600 K": [0.095, 0.94, 8.7, null], "900 K": [0.092, 0.91, 8.5, null]}, "second": {"300 K": [0.098, 0.97, 8.8, null], "600 K": [0.094, 0.94, 8.6, null], "900 K": [0.091, 0.91, 8.5, null]}, "third": {"300 K": [0.096, 0.95, 8.6, null], "600 K": [0.093, 0.92, 8.5, null], "900 K": [0.09, 0.89, 8.3, null]}}, "fermi_level_above_the_conduction_band_bottom_eV": {"300 K": [-0.03, 0.05, 0.26, null], "600 K": [-0.12, 0.01, 0.25, null], "900 K": [-0.23, -0.04, 0.23, null]}, "conductivity_mass_in_electron_masses": {"300 K": [0.29, 0.29, 0.32, null], "600 K": [0.3, 0.3, 0.33, null], "900 K": [0.31, 0.31, 0.33, null]}, "seebeck_mass_in_electron_masses": {"300 K": [0.28, 0.28, 0.3, null], "600 K": [0.29, 0.29, 0.3, null], "900 K": [0.29, 0.29, 0.3, null]}, "highest_power_factor_over_relaxation_time_1e10_W_per_m_K2_s": {"300 K": 2.2, "600 K": 6.1, "900 K": 11}, "doping_at_that_power_factor_per_cm3": {"300 K": 1e+19, "600 K": 4e+19, "900 K": 7e+19}, "seebeck_coefficient_at_that_power_factor_microvolt_per_K": {"300 K": -130, "600 K": -132, "900 K": -134}, "gap_of_these_bands_eV": 3.07}, "structure": {"cell": {"a": 11.784, "b": 3.25, "c": 5.609, "beta": 118.43}, "sites": [["Mg", "2a", 0, 0, 0], ["Zn", "2a", 0.2474, 0, 0.9094], ["Zn", "2a", 0.4985, 0, 0.495], ["Zn", "2a", 0.7481, 0, 0.4147], ["O", "2a", 0.0565, 0, 0.7219], ["O", "2a", 0.3064, 0, 0.3042], ["O", "2a", 0.5571, 0, 0.2204], ["O", "2a", 0.8096, 0, 0.8084]], "relaxed_in": "r²SCAN", "starting_structure": "a calculated one from the Materials Project"}, "ground_state": {"method": "r²SCAN", "program": "dft", "energy_above_hull_meV_per_atom": 25, "magnetic_order": "none"}, "notes_on_the_results": {"notes": ["The bands are r²SCAN's, corrected by a fit to HSE06's own levels at 66 k-points. Near the edges the fit misses a point that is left out of it by about 2 meV, on average.", "The bands have a gap of 3.07 eV, against a gap of 1.81 eV in r²SCAN with spin–orbit coupling.", "Within 0.3 eV of their bottom, the conduction bands have minima at Γ (one valley).", "A null Seebeck coefficient at one doping is where the Fermi level would lie over 0.5 eV beyond the gap, which wasn't calculated."], "on_the_method": {"known_error": "In our only tests with gaps over 1 eV in r²SCAN, on three oxides and TiCoSb, whose gaps reach 2.2 eV, it fell short of all 14 measured coefficients, typically by a third."}}, "run_times": {"this_property": ["r²SCAN+SOC single point with band energies, 5 runs (8 atoms, 96 k-points): from 8 s (bands at 18 k-points) to 16 s (bands at 112 k-points) on 16 vCPUs (AMD EPYC), summing to 59 s.", "Gaussian-process model of a hybrid's correction to the bands, 3 runs: 1 to 3 s each on 4 vCPUs (Intel Xeon), summing to 6 s.", "HSE06+SOC single point with band energies, 2 runs (8 atoms, 48 k-points, light settings): 73 s (bands at 20 k-points) and 1.9 min (bands at 28 k-points) on 16 vCPUs.", "BoltzTraP2, band interpolation and Boltzmann transport (8 atoms, 14 bands, 233 irreducible k-points): 11 s on 4 vCPUs (Intel Xeon).", "BoltzTraP2, band interpolation and search for valleys (8 atoms, 14 bands, 233 irreducible k-points): 5 s on 4 vCPUs (Intel Xeon).", "Together these used 67 vCPU-minutes."]}}